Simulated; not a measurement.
{"series": "Crystals in P6_3/mmc with 2 C, 4 Zr and 2 X in the primitive cell: Hall coefficients", "what_changes": "the element X, and at times its site or the structure's type", "about": "These values are gathered from the members' own records, and the series may have further members that aren't given here. A pair of members is compared in the methods that have both. The methods disagree on it if two put it in opposite orders, each by more than any stated margin, and it's otherwise too close to tell if one is within that margin. Signs are counted likewise. A percentage is null where the mean size is within the margin. Agreement between methods doesn't show that they're right.", "quantities": [{"quantity": "the mean weak-field Hall coefficient at 295 K, for equal mean free paths, in 1e-10 m³/C", "methods_and_checks": ["Plane-wave PAW DFT, on perfect crystals at zero pressure, some of which may really be disordered, or stable only at another pressure or temperature. The main method is r²SCAN. Every method takes the main one's 0 K lattice. The transport is semiclassical, and the scattering isn't calculated: all states are assumed to have equal paths. The mean is a third of the Hall tensor's trace, and is negative for electrons. Our Hall coefficients missed their lab check, which was fixed beforehand for equal paths. In 15 nonmagnetic compounds at room temperature, two of them silicides and none an aluminide, the main method's differed from the measured ones by a median 59%, with one sign wrong, and 5 of 14 elements' signs were wrong too. For equal times the compounds' differed by 57%, with no sign wrong. With the phonons' own scattering they differed by 39%, with no sign wrong, in the 14 that gave a value. Most of the measurements are of films or were read off figures, and three doubtful ones were left out. Other studies of three of our worst misses, which we looked for only afterwards, differ from those used by up to tenfold and lie nearer to ours, so these figures may overstate our errors up to twofold."], "members": [{"member": "Zr2CS (P6_3/mmc)", "note": "In r²SCAN its ρλ differs 2-fold between directions, so a polycrystal's Hall coefficient can lie far from this mean.", "r²SCAN": -18.0, "PBEsol": -18.9, "LAK": -17.5, "HSE06": -17.8, "r²SCAN with spin–orbit coupling": -19.6}, {"member": "Zr2InC (P6_3/mmc)", "note": "In HSE06 the program warned of a possible lower state, with a gap or unpaired spins, though true metals can get that warning too. None was searched for. The mean Hall coefficient's sign depends on the scattering: r²SCAN's for equal paths is the opposite of that for equal times, and so may be wrong. In r²SCAN its bands' parts of the mean Hall coefficient for equal paths nearly cancel, so unequal scattering could change even its sign. In r²SCAN its ρλ differs 4.8-fold between directions, so a polycrystal's Hall coefficient can lie far from this mean.", "r²SCAN": 1.28, "PBEsol": 2.65, "LAK": 0.755, "HSE06": 1.47, "r²SCAN with spin–orbit coupling": 1.14}, {"member": "Zr2SnC (P6_3/mmc)", "note": "For a field along at least one axis, the Hall coefficient's sign depends on the scattering.", "r²SCAN": -1.75, "PBEsol": -1.86, "LAK": -1.6, "HSE06": -1.76, "r²SCAN with spin–orbit coupling": -2.03}, {"member": "Zr2TlC (P6_3/mmc)", "note": "In HSE06 the program warned of a possible lower state, with a gap or unpaired spins, though true metals can get that warning too. None was searched for. In r²SCAN its ρλ differs 4.8-fold between directions, so a polycrystal's Hall coefficient can lie far from this mean.", "r²SCAN": 11.9, "PBEsol": 9.38, "LAK": 10.3, "HSE06": 6.43, "r²SCAN with spin–orbit coupling": 13.3}, {"member": "Zr2PbC (P6_3/mmc)", "note": "In r²SCAN its ρλ differs 3.2-fold between directions, so a polycrystal's Hall coefficient can lie far from this mean.", "r²SCAN": -2.74, "PBEsol": -2.9, "LAK": -2.63, "HSE06": -2.77, "r²SCAN with spin–orbit coupling": -3.98}], "agreement": {"margin": 0.05, "all methods": {"on_each_member's_sign": {"agree": 5, "disagree": 0}, "on_each_pair's_order": {"agree": 10, "disagree": 0}}, "PBEsol against r²SCAN": {"on_each_member's_sign": {"agree": 5, "disagree": 0}, "on_each_pair's_order": {"agree": 10, "disagree": 0}, "mean_difference": -0.464, "mean_absolute_difference_as_percent_of_the_mean_size": 14.2, "mean_absolute_difference_in_changes_between_members_as_percent_of_their_mean_size": 13.4}, "LAK against r²SCAN": {"on_each_member's_sign": {"agree": 5, "disagree": 0}, "on_each_pair's_order": {"agree": 10, "disagree": 0}, "mean_difference": -0.273, "mean_absolute_difference_as_percent_of_the_mean_size": 8.1, "mean_absolute_difference_in_changes_between_members_as_percent_of_their_mean_size": 7.6}, "HSE06 against r²SCAN": {"on_each_member's_sign": {"agree": 5, "disagree": 0}, "on_each_pair's_order": {"agree": 10, "disagree": 0}, "mean_difference": -1.02, "mean_absolute_difference_as_percent_of_the_mean_size": 16.5, "mean_absolute_difference_in_changes_between_members_as_percent_of_their_mean_size": 18.1}, "r²SCAN with spin–orbit coupling against r²SCAN": {"on_each_member's_sign": {"agree": 5, "disagree": 0}, "on_each_pair's_order": {"agree": 10, "disagree": 0}, "mean_difference": -0.372, "mean_absolute_difference_as_percent_of_the_mean_size": 13.1, "mean_absolute_difference_in_changes_between_members_as_percent_of_their_mean_size": 11.1}}}, {"quantity": "the mean weak-field Hall coefficient at 295 K, for equal relaxation times, in 1e-10 m³/C", "methods_and_checks": ["Plane-wave PAW DFT, on perfect crystals at zero pressure, some of which may really be disordered, or stable only at another pressure or temperature. The main method is r²SCAN. Every method takes the main one's 0 K lattice. The transport is semiclassical, and the scattering isn't calculated: all states are assumed to have equal times. The mean is a third of the Hall tensor's trace, and is negative for electrons. Our Hall coefficients missed their lab check, which was fixed beforehand for equal paths. In 15 nonmagnetic compounds at room temperature, two of them silicides and none an aluminide, the main method's differed from the measured ones by a median 59%, with one sign wrong, and 5 of 14 elements' signs were wrong too. For equal times the compounds' differed by 57%, with no sign wrong. With the phonons' own scattering they differed by 39%, with no sign wrong, in the 14 that gave a value. Most of the measurements are of films or were read off figures, and three doubtful ones were left out. Other studies of three of our worst misses, which we looked for only afterwards, differ from those used by up to tenfold and lie nearer to ours, so these figures may overstate our errors up to twofold."], "members": [{"member": "Zr2CS (P6_3/mmc)", "note": "In r²SCAN its ρλ differs 2-fold between directions, so a polycrystal's Hall coefficient can lie far from this mean.", "r²SCAN": -18.0, "PBEsol": -19.5, "LAK": -17.2, "HSE06": -17.7, "r²SCAN with spin–orbit coupling": -19.5}, {"member": "Zr2InC (P6_3/mmc)", "note": "In HSE06 the program warned of a possible lower state, with a gap or unpaired spins, though true metals can get that warning too. None was searched for. The mean Hall coefficient's sign depends on the scattering: r²SCAN's for equal paths is the opposite of that for equal times, and so may be wrong. In r²SCAN its bands' parts of the mean Hall coefficient for equal paths nearly cancel, so unequal scattering could change even its sign. In r²SCAN its ρλ differs 4.8-fold between directions, so a polycrystal's Hall coefficient can lie far from this mean.", "r²SCAN": -1.9, "PBEsol": -0.285, "LAK": -2.95, "HSE06": -2.18, "r²SCAN with spin–orbit coupling": -1.34}, {"member": "Zr2SnC (P6_3/mmc)", "note": "For a field along at least one axis, the Hall coefficient's sign depends on the scattering.", "r²SCAN": -3.08, "PBEsol": -3.33, "LAK": -2.94, "HSE06": -2.9, "r²SCAN with spin–orbit coupling": -3.13}, {"member": "Zr2TlC (P6_3/mmc)", "note": "In HSE06 the program warned of a possible lower state, with a gap or unpaired spins, though true metals can get that warning too. None was searched for. In r²SCAN its ρλ differs 4.8-fold between directions, so a polycrystal's Hall coefficient can lie far from this mean.", "r²SCAN": 7.88, "PBEsol": 6.32, "LAK": 6.77, "HSE06": 3.93, "r²SCAN with spin–orbit coupling": 7.67}, {"member": "Zr2PbC (P6_3/mmc)", "note": "In r²SCAN its ρλ differs 3.2-fold between directions, so a polycrystal's Hall coefficient can lie far from this mean.", "r²SCAN": -4.52, "PBEsol": -4.68, "LAK": -4.45, "HSE06": -4.3, "r²SCAN with spin–orbit coupling": -5.88}], "agreement": {"margin": 0.05, "all methods": {"on_each_member's_sign": {"agree": 5, "disagree": 0}, "on_each_pair's_order": {"agree": 9, "disagree": 0, "too_close_to_tell": 1}}, "PBEsol against r²SCAN": {"on_each_member's_sign": {"agree": 5, "disagree": 0}, "on_each_pair's_order": {"agree": 10, "disagree": 0}, "mean_difference": -0.371, "mean_absolute_difference_as_percent_of_the_mean_size": 14.4, "mean_absolute_difference_in_changes_between_members_as_percent_of_their_mean_size": 14.1}, "LAK against r²SCAN": {"on_each_member's_sign": {"agree": 5, "disagree": 0}, "on_each_pair's_order": {"agree": 9, "disagree": 0, "too_close_to_tell": 1}, "mean_difference": -0.23, "mean_absolute_difference_as_percent_of_the_mean_size": 9.0, "mean_absolute_difference_in_changes_between_members_as_percent_of_their_mean_size": 9.2}, "HSE06 against r²SCAN": {"on_each_member's_sign": {"agree": 5, "disagree": 0}, "on_each_pair's_order": {"agree": 10, "disagree": 0}, "mean_difference": -0.706, "mean_absolute_difference_as_percent_of_the_mean_size": 13.9, "mean_absolute_difference_in_changes_between_members_as_percent_of_their_mean_size": 16.6}, "r²SCAN with spin–orbit coupling against r²SCAN": {"on_each_member's_sign": {"agree": 5, "disagree": 0}, "on_each_pair's_order": {"agree": 10, "disagree": 0}, "mean_difference": -0.512, "mean_absolute_difference_as_percent_of_the_mean_size": 10.4, "mean_absolute_difference_in_changes_between_members_as_percent_of_their_mean_size": 10.0}}}, {"quantity": "the transverse magnetoresistance at 295 K, in 10 T and for a path of 10 nm, in %", "methods_and_checks": ["Plane-wave PAW DFT, on perfect crystals at zero pressure, some of which may really be disordered, or stable only at another pressure or temperature. The main method is r²SCAN. Every method takes the main one's 0 K lattice. The transport is semiclassical, and the scattering isn't calculated: all states are assumed to have equal paths. It's a mean over three axes at right angles, and has no lab check."], "members": [{"member": "Zr2CS (P6_3/mmc)", "r²SCAN": 3.2, "PBEsol": 3.3, "LAK": 3.1, "HSE06": 3.1, "r²SCAN with spin–orbit coupling": 3.4}, {"member": "Zr2InC (P6_3/mmc)", "note": "In HSE06 the program warned of a possible lower state, with a gap or unpaired spins, though true metals can get that warning too. None was searched for.", "r²SCAN": 1.9, "PBEsol": 1.5, "LAK": 1.6, "HSE06": 1.4, "r²SCAN with spin–orbit coupling": 2.5}, {"member": "Zr2SnC (P6_3/mmc)", "r²SCAN": 0.74, "PBEsol": 0.83, "LAK": 0.68, "HSE06": 0.72, "r²SCAN with spin–orbit coupling": 1.9}, {"member": "Zr2TlC (P6_3/mmc)", "note": "In HSE06 the program warned of a possible lower state, with a gap or unpaired spins, though true metals can get that warning too. None was searched for.", "r²SCAN": 2.2, "PBEsol": 2.0, "LAK": 2.2, "HSE06": 2.4, "r²SCAN with spin–orbit coupling": 2.3}, {"member": "Zr2PbC (P6_3/mmc)", "r²SCAN": 1.3, "PBEsol": 1.3, "LAK": 1.4, "HSE06": 1.3, "r²SCAN with spin–orbit coupling": 3.0}], "agreement": {"margin": 0.01, "all methods": {"on_each_member's_sign": {"agree": 5, "disagree": 0}, "on_each_pair's_order": {"agree": 7, "disagree": 3}}, "PBEsol against r²SCAN": {"on_each_member's_sign": {"agree": 5, "disagree": 0}, "on_each_pair's_order": {"agree": 10, "disagree": 0}, "mean_difference": -0.082, "mean_absolute_difference_as_percent_of_the_mean_size": 8.5, "mean_absolute_difference_in_changes_between_members_as_percent_of_their_mean_size": 22.2}, "LAK against r²SCAN": {"on_each_member's_sign": {"agree": 5, "disagree": 0}, "on_each_pair's_order": {"agree": 10, "disagree": 0}, "mean_difference": -0.072, "mean_absolute_difference_as_percent_of_the_mean_size": 6.0, "mean_absolute_difference_in_changes_between_members_as_percent_of_their_mean_size": 15.5}, "HSE06 against r²SCAN": {"on_each_member's_sign": {"agree": 5, "disagree": 0}, "on_each_pair's_order": {"agree": 10, "disagree": 0}, "mean_difference": -0.084, "mean_absolute_difference_as_percent_of_the_mean_size": 8.8, "mean_absolute_difference_in_changes_between_members_as_percent_of_their_mean_size": 25.8}, "r²SCAN with spin–orbit coupling against r²SCAN": {"on_each_member's_sign": {"agree": 5, "disagree": 0}, "on_each_pair's_order": {"agree": 7, "disagree": 3}, "mean_difference": 0.752, "mean_absolute_difference_as_percent_of_the_mean_size": 40.3, "mean_absolute_difference_in_changes_between_members_as_percent_of_their_mean_size": 71.5}}}, {"quantity": "the mean weak-field Hall coefficient at 295 K, for the phonons' own scattering, in 1e-10 m³/C", "methods_and_checks": ["Plane-wave PAW DFT, on perfect crystals at zero pressure, some of which may really be disordered, or stable only at another pressure or temperature. The main method is r²SCAN. The linearised Boltzmann equation was solved at 295 K, at each functional's own 0 K lattice and without spin–orbit coupling, with harmonic phonons and their couplings from density-functional perturbation theory. It leaves out thermal expansion, anharmonicity, defects and all other scattering. The mean is a third of the Hall tensor's trace, and is negative for electrons. Our Hall coefficients missed their lab check, which was fixed beforehand for equal paths. In 15 nonmagnetic compounds at room temperature, two of them silicides and none an aluminide, the main method's differed from the measured ones by a median 59%, with one sign wrong, and 5 of 14 elements' signs were wrong too. For equal times the compounds' differed by 57%, with no sign wrong. With the phonons' own scattering they differed by 39%, with no sign wrong, in the 14 that gave a value. Most of the measurements are of films or were read off figures, and three doubtful ones were left out. Other studies of three of our worst misses, which we looked for only afterwards, differ from those used by up to tenfold and lie nearer to ours, so these figures may overstate our errors up to twofold."], "members": [{"member": "Zr2InC (P6_3/mmc)", "note": "In HSE06 the program warned of a possible lower state, with a gap or unpaired spins, though true metals can get that warning too. None was searched for. In r²SCAN its ρλ differs 4.8-fold between directions, so a polycrystal's Hall coefficient can lie far from this mean.", "r²SCAN": 0.905}, {"member": "Zr2SnC (P6_3/mmc)", "r²SCAN": -1.4}]}]}